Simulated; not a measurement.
{"property": "binding of a point defect to a dislocation", "host": "Si", "host_structure": "diamond-cubic", "dislocation": "perfect screw dislocation", "burgers_vector": "1/2⟨110⟩, 3.85 Å long", "line": "⟨110⟩", "form": "glide set, reconstructed with a double period, which in r²SCAN lies 0.08 eV/Å above the lowest form found", "defect": "Tl in place of Si", "series": ["Substitutes for Si, and its vacancy, at the perfect screw dislocation (glide set) in Si, by defect", "Tl in place of Si at the dislocations of Si, by dislocation", "Substitutional Tl at the perfect screw dislocation (glide set) in diamond-cubic elements, by host"], "definition": "The defect's energy in the perfect crystal less that at its best place found at the core, each over the same cell without it, so that a positive value means attraction. The defect is defined by the atoms added and removed, and may take any shape. The main value has the Fermi level at the middle of each method's own gap, and on each side the charge that HSE06 makes stable there, among those found. The cores' own bands keep their filling.", "cell": "A periodic cell of 576 atoms, 15.4 Å long along the line, has two straight dislocations of opposite sign. Each lies 19 Å from the nearest other, and the cell was strained to cancel its mean stress, except along the line. They were begun undissociated, and the cell is too small for widely split partials. One dislocation takes the defect.", "method": "Plane-wave PAW DFT in our DFT code, at 0 K, with no vibrations or spin–orbit coupling. Every run has a cutoff of 330 eV (the middle of its fade, and below the program's default for many elements) and Gaussian smearing of 0.01 eV. r²SCAN relaxed the structures, at its own lattice. The values in HSE06 and a dielectric-dependent r²SCAN hybrid (8.5% exact exchange, which is 1/ε∞ in r²SCAN) are single points on those. Each supercell's energy follows our DFT code's search for lower electronic states, magnetic ones included. The reference is a perfect supercell of 576 atoms with the same length along the line. Forces are under 0.02 eV/Å, at the k-point (¼, ¼, ¼). Charged cells have Kumagai and Oba's correction, with r²SCAN's static permittivity (a mean of 11.7), and the two cells are aligned by the potential at the atoms farthest from the cores. A charge counts only where our own test finds its carriers bound to the defect, and not spread through the cell or along a core. A carrier that only a hybrid's own relaxation would trap is missed.", "search": "At the core the learned potential PET-MAD made 63 relaxations, from unlike sites and from random leaps. At each charge of the main search another learned potential relaxed 43 starts. DFT relaxed 19 structures: the lowest of those and some sites picked for their strain or bonding, and at other charges its own lowest and some with a bond opened. The perfect crystal was searched likewise, with 5 in DFT.", "known_errors": "This kind of calculation missed its small check against measurements. In Si, r²SCAN binds neutral O 44% and neutral B 90% more strongly than measured, and neutral Au 53% more weakly, though measurements average over sites. A weaker check of sites, mostly against images of nitride alloys, passed with 9 of 10: in eight cases in GaN, AlN and diamond (four from one experiment) r²SCAN puts the solute on the observed side of the core, as its size alone would, and in GaN it picks the dislocation that gathers more Al, but not the one that gathers more Mg. Binding energies in other hosts, and the charge levels, are unchecked. In 15 repeats, a cell with 1.8 times the atoms changed r²SCAN's binding by 0.025 eV (3%) on average, and by up to 0.08 eV (20%) for a charged dopant in GaAs. In 5, a longer line changed it by 0.016 eV (1%) on average. In 29 random cases, two searches from different seeds, one twice as wide and neither with exchanges of atoms, gave main values within 0.05 eV in 25. For a vacancy and an interstitial in SiC they differed by 0.6 and 0.7 eV (19 and 66%). In 6 cases the energy at some charge differed by over 0.1 eV, so the other charges and the levels are less sure. On 67 bindings in 14 semiconductors, r²SCAN in VASP differed by 0.024 eV (2%) on average, and at most by 0.18 eV (43%), for Cu in InP. That leaves out five in which VASP ended in another spin state, and those in which it gave no value. In 58 tests of r²SCAN, PBEsol and RPBE on small cells, these settings gave forces within 0.5% of those at 600 eV with the default cores.", "charge": {"at_the_core": -1, "in_the_perfect_crystal": -1}, "binding_energy_eV": {"r²SCAN": 0.58, "HSE06": 0.56, "dielectric-dependent r²SCAN hybrid": 0.56}, "agreement": "All find attraction. They span 0.02 eV, or 4% of their mean size.", "by_charge": {"+3": {"r²SCAN at the core": "leaves holes in a band", "r²SCAN in the perfect crystal": "leaves holes in a band"}, "+1": {"r²SCAN at the core": "4 Si at 2.61–2.67 Å, 0.0 μB, but not stable while the clean core is neutral, so the core itself may hold these carriers", "r²SCAN in the perfect crystal": "4 Si at 2.52–2.60 Å, 0.0 μB"}, "0": {"r²SCAN at the core": "4 Si at 2.59–2.65 Å, 1.0 μB", "r²SCAN in the perfect crystal": "4 Si at 2.53–2.59 Å, 1.0 μB", "binding_eV": {"r²SCAN": 0.83, "HSE06": 0.89}}, "−1": {"r²SCAN at the core": "4 Si at 2.54–2.66 Å, 0.0 μB", "r²SCAN in the perfect crystal": "4 Si at 2.53 Å, 0.0 μB", "binding_eV": {"r²SCAN": 0.58, "HSE06": 0.56}}}, "charge_levels": {"about": "Transitions between the charges that count, in eV above the perfect crystal's valence edge, so with no shallow, hydrogen-like ones. HSE06 has only the charges that r²SCAN makes stable in or near its gap, at the core or in the crystal. The core's are given only within the window in which the clean core stays neutral, as judged by the clean array's bands and by opening a bond to trap two carriers.", "r²SCAN": {"crystal's_gap": 0.77, "in_the_perfect_crystal": {"0/−1": 0.11}, "window": [0.21, 0.57], "at_the_core": {"0/−1": 0.36}, "binding_eV_with_the_Fermi_level_at_the_window's_ends": [0.73, 0.58]}, "HSE06": {"crystal's_gap": 1.15, "in_the_perfect_crystal": {"0/−1": 0.2}, "window": [0.22, 0.95], "at_the_core": {"0/−1": 0.53}, "binding_eV_with_the_Fermi_level_at_the_window's_ends": [0.87, 0.56]}}, "by_place": {"about": "r²SCAN's binding at each unlike place that it relaxed, with the charge −1 there and in the perfect crystal.", "columns": ["x from the core's middle (Å)", "y", "the clean site's volume (% over the crystal's)", "nearest atoms", "binding (eV)"], "rows": [[0.7, -0.6, 4.7, "4 Si at 2.54–2.66 Å", 0.58], [0.7, -0.5, 4.5, "4 Si at 2.54–2.65 Å", 0.57], [-2.7, -0.3, 4.8, "4 Si at 2.54–2.62 Å", 0.54], [0.6, -2.7, 4.9, "4 Si at 2.54–2.61 Å", 0.54], [-9.4, -9.8, 0.1, "4 Si at 2.53–2.54 Å", 0.01, "between the dislocations"], [-4.2, 0.5, -3.7, "4 Si at 2.49–2.60 Å", -0.07]]}, "structures_in_r²SCAN": {"about": "Of the main states. Atoms are given in Å from the guest, with z along the line, and at the core y normal to {111}. The crystal's nearest neighbours are 2.36 Å apart. A Löwdin charge depends on its basis, and suits only a comparison of the two places.", "clean_core": {"period_ang": 7.7, "in_7.70_ang_of_line": {"rings_of_3_4_5_or_7_atoms": {"5": 4, "7": 8}, "atoms_without_their_four_usual_neighbours": {}}, "shortest_and_longest_bonds_ang": {"Si–Si": [2.29, 2.52]}, "least_and_greatest_bond_angle_deg": [92, 126]}, "at_the_core": {"ang_from_the_core's_middle": 0.9, "clean_site's_Voronoi_volume_percent_over_the_crystal's": 4.7, "clean_site's_neighbours": {"Si": 4}, "electron's_potential_energy_at_the_clean_site_over_the_far_atoms'_eV": -0.16, "nearest_atoms": "4 Si at 2.54–2.66 Å", "ang_off_its_site": 0.12, "host_atoms_that_moved_over_0.3_bonds": 0, "Lowdin_charge_e": -0.18, "moment_added_to_the_cell_muB": 0.0, "charge_correction_eV": 0.06, "atoms": ["Tl 0.00 0.00 0.00", "Si -1.60 1.19 1.57", "Si -0.05 -2.52 0.35", "Si 2.21 0.96 1.06", "Si 0.12 -0.01 -2.65", "Si 3.37 0.13 -0.87", "Si 2.23 0.90 -2.75", "Si -1.38 3.35 0.56", "Si 1.13 -3.17 -1.51", "Si -2.29 -3.00 -0.16", "Si -3.63 0.20 1.16", "Si 1.08 -3.00 2.39", "Si -0.01 -2.25 -3.41", "Si 0.85 4.02 -0.12", "Si 3.30 -2.24 -1.19", "Si 2.07 3.25 1.67"]}, "in_the_perfect_crystal": {"nearest_atoms": "4 Si at 2.53 Å", "ang_off_its_site": 0.0, "host_atoms_that_moved_over_0.3_bonds": 0, "Lowdin_charge_e": -0.22, "moment_added_to_the_cell_muB": 0.0, "charge_correction_eV": 0.06, "atoms": ["Tl 0.00 0.00 0.00", "Si 1.20 -0.85 2.06", "Si 1.20 -0.85 -2.06", "Si -2.39 -0.84 0.00", "Si 0.00 2.53 0.00", "Si 0.02 -0.01 3.88", "Si 0.02 -0.01 -3.88", "Si -2.26 -3.17 0.00", "Si -3.38 -0.01 1.93", "Si -3.38 -0.01 -1.94", "Si -1.11 3.19 1.93", "Si 2.24 3.19 0.00", "Si -1.11 3.19 -1.93", "Si 1.14 -3.17 1.96", "Si 1.14 -3.17 -1.96", "Si 3.37 -0.01 1.96", "Si 3.37 -0.01 -1.96"]}}, "run_times": ["r²SCAN relaxation of the host alone in the dipole's cell, with a search for lower electronic states, in our DFT code (576 atoms): 301 s on 32 vCPUs (AMD EPYC).", "a search of a defect's sites and shapes, with the learned potential PET-MAD, 2 runs (576 atoms): 229 to 245 s each on 16 vCPUs (AMD EPYC).", "r²SCAN relaxation of the defect in the dipole's cell, with a search for lower electronic states, in our DFT code, 19 runs (576 atoms): 26 to 74 s each on one H100.", "relaxations with a learned potential, and not DFT, 8 runs (576 atoms): 3 to 12 s each on one shared H100.", "HSE06 single point of the defect in the dipole's cell, with a search for lower electronic states, in our DFT code, 4 runs (576 atoms): 47 to 49 s each on one H100.", "HSE06 single point of the host alone in the dipole's cell, with a search for lower electronic states, in our DFT code (576 atoms): 44 s on one H200.", "r²SCAN relaxation of carriers that the clean core traps, in the dipole's cell, with a search for lower electronic states, in our DFT code, 2 runs (576 atoms): 362 to 719 s each on 32 vCPUs (AMD EPYC).", "dielectric-dependent r²SCAN hybrid single point of the defect in the dipole's cell, with a search for lower electronic states, in our DFT code (576 atoms): 60 s on one H100.", "dielectric-dependent r²SCAN hybrid single point of the host alone in the dipole's cell, with a search for lower electronic states, in our DFT code (576 atoms): 59 s on one H200.", "r²SCAN relaxation of the host alone in the perfect supercell, with a search for lower electronic states, in our DFT code (576 atoms): 321 s on 32 vCPUs (AMD EPYC).", "r²SCAN relaxation of the defect in the perfect supercell, with a search for lower electronic states, in our DFT code, 5 runs (576 atoms): 27 to 58 s each on one H100.", "HSE06 single point of the defect in the perfect supercell, with a search for lower electronic states, in our DFT code, 3 runs (576 atoms): 47 to 176 s each on one H100.", "HSE06 single point of the host alone in the perfect supercell, with a search for lower electronic states, in our DFT code (576 atoms): 47 s on one H100.", "dielectric-dependent r²SCAN hybrid single point of the defect in the perfect supercell, with a search for lower electronic states, in our DFT code (576 atoms): 61 s on one H100.", "dielectric-dependent r²SCAN hybrid single point of the host alone in the perfect supercell, with a search for lower electronic states, in our DFT code (576 atoms): 56 s on one H200."]}